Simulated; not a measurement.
{"formula": "LiAsSe2", "space_group": "Cc", "property": "point defect", "of": {"defect": "Li on As's site"}, "method": {"name": "HSE06 supercell at one k-point, with the atoms held where r²SCAN left them after a search in PBEsol, and corrected for its size", "program": "VASP 6.6.1, with our DFT code for the band gap and the permittivities, and pydefect 0.10.1 for the correction"}, "notes": ["Charges from +2 to −2 were calculated, in a supercell of 48 atoms whose images lie 10.7 Å apart. There, at one mean-value k-point, away from Γ, VASP relaxed 17 defect structures with PBEsol, and then, with r²SCAN, the best at each charge that the defect held. A relaxation stops, often at its first step in the second functional, once it is predicted to gain under 4 meV more in the first or 8 meV in the second, and that gain is counted. One that runs out of steps may have up to 50 meV left. The size correction (after Kumagai and Oba) uses a static permittivity of 10.9 to 18.7 by axis.", "This Li has no valence electron left to give once the defect's charge is −2, so at 0 and +2 the further holes are on the host's atoms. Only the nearest neighbours are listed, so longer bonds may be left out."], "caution": "Some of these results are doubtful; see the notes after them.", "structure": {"cell": {"a": 12.48, "b": 5.612, "c": 5.637, "beta": 112.72}, "sites": [["Li", "4a", 0, 0.2323, 0], ["As", "4a", 0.2155, 0.283, 0.6711], ["Se", "4a", 0.0136, 0.2634, 0.5193], ["Se", "4a", 0.2574, 0.2869, 0.2768]], "relaxed_in": "r²SCAN", "starting_structure": "a measured one from the Crystallography Open Database"}, "values": {"host_band_gap_eV": 1.28, "stable_charges": [2, 0, -2], "further_charges_may_be_stable": true, "transition_levels": [{"charges": "+2/0", "above_valence_band_eV": 0.41, "below_conduction_band_eV": 0.88}, {"charges": "0/-2", "above_valence_band_eV": 1.01, "below_conduction_band_eV": 0.28}]}, "ground_state": {"method": "r²SCAN", "program": "our DFT code", "energy_above_hull_meV_per_atom": 0, "magnetic_order": "none"}, "notes_on_the_results": {"notes": ["VASP then ran HSE06 on four of the defect's structures and on the perfect cell, with the atoms held. Those are the states that were stable in r²SCAN or might become so, and the hybrid hasn't tested any other charge. The valence-band top is the perfect cell's highest level, moved by r²SCAN's step from its k-point to the true top, and the gap of 1.3 eV is HSE06's by our DFT code.", "As the Fermi level rises through the gap, the defect's charge goes from +2 to 0, then −2. (+2/0) lies 0.41 eV above the valence-band top and 0.88 eV below the conduction-band bottom. It takes more than one electron at once, and there the charge +1 lies at most 0.41 eV higher (which is what a free hole adds to the charge of 0), so the size of any negative U isn't known. (0/−2) lies 1.01 eV above the valence-band top and 0.28 eV below the conduction-band bottom. It takes more than one electron at once (negative U), and there the charge −1 lies 0.28 eV higher.", "Counting from the valence-band top, the study from r²SCAN's energies, in the same gap, has (+2/0) at 0.28 eV; (0/−2) at 0.87 eV.", "At a charge of −2, it has 3 Se at 2.40 to 2.63 Å, where As had 3 Se at 2.33 to 2.49 Å. At a charge of 0, it has 5 Se at 2.52 to 2.97 Å, where As had 3 Se at 2.33 to 2.49 Å, and lies 0.7 Å off the site, and 2 Se atoms have moved 0.7 Å off their sites, and two Se have formed a bond of 2.40 Å. At a charge of +2, it has 6 Se at 2.61 to 3.10 Å, where As had 4 Se at 2.33 to 3.26 Å, and lies 0.9 Å off the site, and one Se atom has moved 1.8 Å off its site, and two Se have formed a bond of 2.36 Å.", "That near the conduction-band bottom, and at so high a charge, (0/−2) may not lie in the gap at all, given the error of the correction for the cell's size.", "The remaining notes are on the crystal's structure and ground state.", "Learned potentials relaxed some other structures of this formula and put them higher, and DFT didn't calculate them, so one may still be lower.", "At its size, the gap in r²SCAN is typically 20 to 40% too narrow, by our tests, and can be under half the real one."], "on_the_method": {"known_error": "This sort of defect wasn't checked systematically, but donors' levels deeper than 0.1 eV were 0.3 eV from measured ones on average, and anion vacancies' 0.5 eV."}}, "run_times": {"this_property": ["Our DFT code, r²SCAN single point (8 atoms, 48 k-points): 11 s on 4 vCPUs (AMD EPYC).", "Our DFT code, HSE06 single point with band energies (8 atoms, 100 k-points, bands at 3 k-points): 2.2 min on 16 vCPUs (AMD EPYC).", "Our DFT code, r²SCAN single point with band energies (8 atoms, 5×5×5 k-mesh, bands at 4 k-points): 14 s on 4 vCPUs (AMD EPYC).", "Our DFT code, r²SCAN DFPT Γ-point phonons, permittivity and Born charges with their ground state (8 atoms, 128 k-points, 432-point k-mesh for the density and further k-points of its own for the field's response): 2.6 min on 16 vCPUs (AMD EPYC).", "pydefect, finite-size charge corrections, 24 runs: 2 to 4 s each on 4 vCPUs (AMD EPYC), summing to 75 s.", "Its runs, timed or not, include those on the perfect crystal, and the semilocal search for the defect's structures."]}}